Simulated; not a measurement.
{"formula": "C4H8Cl2CoO2", "space_group": "C2/c", "property": "orbital make-up of the electronic states", "method": {"name": "r²SCAN+rVV10, with Löwdin's projections of the states", "program": "our DFT code", "known_error": "In our tests on 61 crystals, our DFT code and VASP agreed within 0.05 eV on a centre and 1 point on a share nine times in ten, but another choice of orbitals often changes a share by 10 to 60% of itself, and typically moves a centre by 0.1 eV, or by 0.3 for an early metal's d and 0.7 for a metal's p."}, "notes": ["Our DFT code projects the states on free atoms' orbitals, made orthogonal by Löwdin's method, and our own script averages over energy, so counts and shares are approximate.", "The remaining notes are on the crystal's structure and ground state.", "Without a U, the gap in r²SCAN+rVV10 of a compound with moments on an open d shell can be several times too narrow.", "r²SCAN+rVV10 can choose the wrong magnetic order, or give one to a crystal that really has none."], "caution": "The crystal's structure or ground state is in some doubt; see the notes after the results.", "values": {"filled_shells": null, "shares_of_the_band_edges_percent": null}, "structure": {"cell": {"a": 8.14, "b": 13.801, "c": 6.37, "beta": 103.77}, "sites": [["Co", "4e", 0, 0.0543, 0.25], ["H", "8f", 0.0495, 0.2467, 0.0378], ["H", "8f", 0.1128, 0.2165, 0.695], ["H", "8f", 0.1267, 0.3922, 0.6164], ["H", "8f", 0.1461, 0.3663, 0.3495], ["C", "8f", 0.0866, 0.2425, 0.5282], ["C", "8f", 0.1697, 0.3389, 0.5154], ["O", "8f", 0.1504, 0.1712, 0.4025], ["Cl", "8f", 0.1772, 0.0589, 0.9861]], "relaxed_in": "r²SCAN+rVV10", "starting_structure": "a measured one from the Crystallography Open Database"}, "ground_state": {"method": "r²SCAN+rVV10", "program": "our DFT code", "energy_above_hull_meV_per_atom": 171, "magnetic_order": "ferromagnetic", "kind_of_order_is_decided_in_this_method": false}, "notes_on_the_results": {"notes": ["A run for this analysis departs from the ground state's: the gap between the same k-points is 1.38 eV in place of 1.63. So one of the two isn't converged, or they are in different states. For that reason its figures, which follow, don't count as the crystal's values. Filled states per atom, of the shells that this analysis covers, with their centre, and in brackets their mean energies around the 10% and the 90% mark: Co 3d, 7.2 electrons at −2.00 eV (−4.36 to −0.06); H 1s, 0.7 electrons at −5.98 eV (−9.73 to −3.09); C 2p, 2.7 electrons at −6.35 eV (−9.04 to −3.46); O 2p, 4.2 electrons at −5.29 eV (−8.56 to −1.93); Cl 3p, 5.6 electrons at −2.74 eV (−4.28 to −1.25). Energies are from the valence-band top, and states are counted down to −12 eV. A shell may have gaps between its marks, and a little weight in a distant band can pull either one far out.", "A run for this analysis departs from the ground state's: the gap between the same k-points is 1.38 eV in place of 1.63. So one of the two isn't converged, or they are in different states. For that reason its figures, which follow, don't count as the crystal's values. States within 0.3 eV of the valence-band top: 90% Co 3d, 7% Cl 3p and 1% O 2p. The highest filled state itself is 92% Co 3d, 6% Cl 3p and 1% O 2p. States within 0.3 eV of the conduction-band bottom: 92% Co 3d, 5% Cl 3p and 1% O 2p. The lowest empty state itself is 92% Co 3d, 4% Cl 3p, 1% O 2p and 1% C 2p. The analysis covers only Co 3d, H 1s, C 2p, O 2p and Cl 3p, so any other shell, such as the s of Co, counts among the other orbitals, however large its part. The other spin's edge lies 0.52 eV below the top and 2.99 eV above the bottom. The top and the bottom have the same spin.", "The remaining notes are on the crystal's structure and ground state.", "The magnetic order is undecided, since the lowest states are too close to rank with confidence."]}, "run_times": {"this_property": ["Our DFT code, r²SCAN+rVV10 single point with density of states, 2 runs (34 atoms, 576-point k-mesh for the density of states, spin-polarised): 88 s (4×4×4 k-mesh) and 2.1 min (150 k-points) on 16 vCPUs (AMD EPYC)."]}}